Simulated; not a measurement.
{"material": "Sb(0001) on SrMoO₄(001) (scheelite structure)", "family": "metal films on oxides and halides", "design": {"metal": "Sb(0001)", "substrate": "SrMoO4(001)"}, "interface": "Sb(0001) on SrMoO₄(001) (scheelite structure)", "metal_structure": "α-arsenic", "model": "A clean film on a clean face, at 0 K. It is strained to a common cell with at least six of its atoms to a layer, and never to a smaller one or a multiple of that, even where the two lattices match, so it usually meets the face at many different sites. The work of adhesion is the work to part them, or twice the metal's surface energy if that is less. The contact angle follows from it by the Young–Dupré equation.", "method": "r²SCAN+rVV10 with PAW at 450 eV, in the DFT code. The learned potential PET-MAD searched for the face's reconstruction and the film's placing, and DFT relaxed the lowest that it found, with the ceramic's lower half held and the film's outer layers rigid. There is no dipole correction. Each material's crystal and surface energy, and an insulator's band edges, were calculated once beforehand, and aren't among this design's timed runs.", "check_against_measurements": {"summary": "The work of adhesion was compared with published wetting, mostly read at second hand (Harding 1970, Ogino 1973, Li 1992, Gladkikh 2015, and others). Nearly all is of liquid drops, whose works were divided by 0.78, the median ratio of the liquids' measured tensions to the calculated surface energies. On 46 pairs, changes were 0.73 J/m² off, against 0.84 for predicting none, but changes of substrate alone were no better than predicting none, and Fe, Co and Ni on silica came out about 1 J/m² too low. So the least change is supported only for a change of metal. A single contact angle, fitted to all pairs, does better, at 0.60. Pairs that reacted in the laboratory were left out, though some are allowed here, such as Ti on MgO. The angle was not scored, and the height and the barrier are unchecked. Three pairs that were found later, on Y₂O₃ and BaTiO₃, were missed by 0.4 to 0.6 J/m², and leave those figures nearly as they are. Only 16 of the listed crystals were compared, so the rest are unchecked, as are films of Sb, Bi and compounds.", "properties": {"work of adhesion": {"bar": "missed, with an error in a change of 0.73 J/m² where at most 0.45 was allowed, and 73% of signs right where 80% were needed", "least_change_taken_as_resolved": "0.8 J/m²"}}, "failed": {"a work of adhesion's change between two substrates": "an error in a change of 0.68 J/m², against a bar of 0.45 and 0.60 for predicting no change"}}, "warnings": ["There is no Hubbard U, and no spin unless the metal is a magnet, so electrons that pass to the oxide's cations are poorly described."], "work_of_adhesion_J_per_m2": 0.3, "work_to_part_J_per_m2": 0.3, "work_to_part_before_sides_relax_J_per_m2": 0.31, "work_to_part_by_PET_MAD_J_per_m2": 0.17, "given_back_as_sides_relax_J_per_m2": {"film": 0.01, "ceramic": 0.0}, "contact_angle_degrees": 91, "metal_surface_energy_J_per_m2": 0.3, "ceramic_surface_energy_mean_of_both_faces_J_per_m2": 0.67, "first_layer_above_highest_ceramic_atom_angstrom": 2.75, "first_layer_to_nearest_ceramic_atom": {"Sb–O": {"least_angstrom": 3.19, "mean_angstrom": 3.49, "film_atoms": 9, "film_atoms_near_the_least": 4, "near_means_within_angstrom": 0.35}, "Sb–Sr": {"least_angstrom": 3.7, "mean_angstrom": 4.25, "film_atoms": 9, "film_atoms_near_the_least": 5, "near_means_within_angstrom": 0.35}, "Sb–Mo": {"least_angstrom": 3.91, "mean_angstrom": 4.38, "film_atoms": 9, "film_atoms_near_the_least": 4, "near_means_within_angstrom": 0.35}}, "in_the_top_angstrom_of_a_cell_of_the_bare_face": "2 O, 1 Sr and 1 Mo", "area_angstrom2": 145.0, "film_principal_strains": [0.0159, -0.0225], "angle_as_laid_between_film_shortest_in_plane_bond_and_face_shortest_repeat_degrees": 15.9, "k_mesh": [4, 2, 1], "electron_barrier_with_HSE06_edges_eV": 1.36, "ceramic_HSE06_gap_on_its_mesh_eV": 5.23, "barrier_range_over_the_middle_atoms_eV": 0.15, "barrier_definition": "The bulk's HSE06 conduction edge, lined up on the electrostatic potential at the slab's middle atoms, less the slab's r²SCAN+rVV10 Fermi level. The range is the span of those atoms' line-ups. That span is between single sites of a thin, relaxed slab, and isn't the mean's error. In 173 test designs the innermost atoms alone moved the mean by at most about 0.25 eV.", "bulk_HSE06_and_r2SCAN_edges_seconds_on_16_CPUs": 236, "crystals": ["SrMoO₄ is indexed in I41/a, with a = 5.385 Å, c = 11.894 Å, as DFT relaxed it. It started from the Crystallography Open Database's entry 4001303, which PET-MAD relaxed first.", "Sb is indexed in R-3m, with a = 4.328 Å, c = 11.344 Å, as DFT relaxed it. It started from the Crystallography Open Database's entry 9009655, which PET-MAD relaxed first."], "structure_relaxed_by_PET_MAD": {"cell_angstrom": [[5.385, 5.385, 0.0], [-16.154, 10.769, 0.0], [0.0, 0.0, 33.812]], "elements": ["O", "O", "O", "O", "O", "O", "O", "O", "O", "O", "Sr", "Sr", "Sr", "Sr", "Sr", "Mo", "Mo", "Mo", "Mo", "Mo", "O", "O", "O", "O", "O", "O", "O", "O", "O", "O", "O", "O", "O", "O", "O", "O", "O", "O", "O", "O", "Sr", "Sr", "Sr", "Sr", "Sr", "Mo", "Mo", "Mo", "Mo", "Mo", "O", "O", "O", "O", "O", "O", "O", "O", "O", "O", "O", "O", "O", "O", "O", "O", "O", "O", "O", "O", "Sr", "Sr", "Sr", "Sr", "Sr", "Mo", "Mo", "Mo", "Mo", "Mo", "O", "O", "O", "O", "O", "O", "O", "O", "O", "O", "O", "O", "O", "O", "O", "O", "O", "O", "O", "O", "Sr", "Sr", "Sr", "Sr", "Sr", "Mo", "Mo", "Mo", "Mo", "Mo", "O", "O", "O", "O", "O", "O", "O", "O", "O", "O", "Sb", "Sb", "Sb", "Sb", "Sb", "Sb", "Sb", "Sb", "Sb", "Sb", "Sb", "Sb", "Sb", "Sb", "Sb", "Sb", "Sb", "Sb", "Sb", "Sb", "Sb", "Sb", "Sb", "Sb", "Sb", "Sb", "Sb", "Sb", "Sb", "Sb", "Sb", "Sb", "Sb", "Sb", "Sb", "Sb", "Sb", "Sb", "Sb", "Sb", "Sb", "Sb", "Sb", "Sb", "Sb", "Sb", "Sb", "Sb", "Sb", "Sb", "Sb", "Sb", "Sb", "Sb"], "positions_angstrom": [[-9.945, 14.645, 5.501], [-4.56, 9.26, 5.501], [-9.945, 9.26, 5.501], [0.824, 3.875, 5.501], [-4.56, 3.875, 5.501], [-6.207, 12.282, 5.5], [-0.823, 6.898, 5.5], [-6.207, 6.898, 5.5], [-11.592, 12.282, 5.5], [-0.823, 1.513, 5.5], [-13.46, 10.77, 6.461], [-8.075, 5.385, 6.461], [-8.075, 10.77, 6.461], [2.694, 5.385, 6.461], [-2.69, 5.385, 6.461], [-10.768, 13.463, 6.497], [-5.383, 8.078, 6.497], [-10.768, 8.078, 6.497], [0.002, 2.693, 6.497], [0.002, 8.078, 6.497], [-12.062, 8.924, 7.417], [-1.293, 8.924, 7.417], [-6.678, 8.924, 7.417], [-12.062, 14.309, 7.417], [-1.293, 3.539, 7.417], [-9.472, 12.615, 7.415], [-4.088, 7.231, 7.415], [-9.472, 7.231, 7.415], [1.297, 1.846, 7.415], [1.297, 7.231, 7.415], [-6.651, 11.555, 8.418], [-1.266, 6.171, 8.418], [-6.651, 6.171, 8.418], [-12.035, 11.555, 8.418], [4.119, 6.171, 8.418], [-14.885, 9.984, 8.419], [-4.116, 9.984, 8.419], [-9.5, 9.984, 8.419], [1.269, 4.599, 8.419], [-4.116, 4.599, 8.419], [-8.076, 13.461, 9.389], [-2.692, 8.077, 9.389], [-8.076, 8.077, 9.389], [-13.461, 13.461, 9.389], [-2.692, 2.692, 9.389], [-10.768, 10.769, 9.388], [-5.384, 5.384, 9.388], [-5.384, 10.769, 9.388], [-16.153, 10.769, 9.388], [0.001, 5.384, 9.388], [-11.525, 9.497, 10.367], [-6.14, 4.112, 10.367], [-6.14, 9.497, 10.367], [-11.525, 14.882, 10.367], [-0.756, 4.112, 10.367], [-10.014, 12.041, 10.367], [-4.629, 6.657, 10.367], [-4.629, 12.041, 10.367], [0.756, 1.272, 10.367], [0.756, 6.657, 10.367], [-7.318, 12.032, 11.43], [-1.932, 6.652, 11.437], [-7.322, 6.645, 11.446], [-12.702, 12.035, 11.441], [3.447, 6.645, 11.441], [-14.214, 9.511, 11.443], [-3.448, 9.505, 11.441], [-8.833, 9.507, 11.428], [1.936, 4.119, 11.436], [-3.444, 4.126, 11.439], [-10.762, 13.466, 12.379], [-5.389, 8.073, 12.38], [-10.768, 8.076, 12.373], [-0.007, 2.688, 12.379], [0.01, 8.081, 12.379], [-8.075, 10.769, 12.409], [-2.686, 5.389, 12.418], [-8.078, 5.381, 12.425], [-13.456, 10.773, 12.424], [2.69, 5.38, 12.419], [-9.342, 11.56, 13.381], [-3.954, 6.176, 13.394], [-3.96, 11.559, 13.394], [-14.726, 11.56, 13.399], [1.423, 6.172, 13.388], [-12.189, 9.978, 13.392], [-6.807, 4.594, 13.398], [-6.807, 9.98, 13.381], [3.961, 4.594, 13.394], [-1.418, 4.598, 13.388], [-9.37, 14.295, 14.439], [-3.987, 8.918, 14.401], [-9.367, 8.908, 14.394], [1.397, 3.528, 14.394], [-3.982, 3.522, 14.431], [-6.781, 12.634, 14.402], [-1.389, 7.246, 14.399], [-6.78, 7.243, 14.442], [-12.162, 12.619, 14.399], [-1.396, 1.864, 14.435], [-10.742, 10.77, 15.334], [-5.367, 5.386, 15.35], [-5.406, 10.771, 15.335], [-16.162, 10.769, 15.35], [0.004, 5.386, 15.342], [-8.056, 13.472, 15.338], [-2.681, 8.089, 15.304], [-8.092, 8.076, 15.335], [-13.464, 13.454, 15.3], [-2.687, 2.697, 15.356], [-8.856, 12.278, 16.354], [-3.49, 6.91, 16.332], [-8.929, 6.896, 16.34], [-14.28, 12.272, 16.32], [1.879, 6.891, 16.361], [-12.609, 9.272, 16.34], [-1.869, 9.274, 16.326], [-7.293, 9.27, 16.349], [3.501, 3.859, 16.333], [-1.872, 3.89, 16.358], [-11.968, 17.357, 19.054], [-7.815, 18.561, 19.112], [-15.021, 20.399, 19.073], [-10.788, 21.579, 19.091], [-17.953, 23.328, 19.066], [-13.82, 24.549, 19.112], [-20.98, 26.381, 19.069], [-22.144, 22.162, 19.06], [-25.206, 25.178, 19.071], [-8.369, 20.997, 20.588], [-9.595, 16.796, 20.632], [-16.77, 18.61, 20.594], [-12.583, 19.785, 20.53], [-19.75, 21.596, 20.606], [-15.578, 22.775, 20.644], [-22.764, 24.588, 20.534], [-18.549, 25.765, 20.532], [-21.548, 28.772, 20.623], [-10.141, 19.24, 23.02], [-11.337, 15.052, 23.02], [-13.132, 22.232, 23.02], [-14.329, 18.044, 23.02], [-16.124, 25.223, 23.02], [-17.32, 21.035, 23.02], [-19.115, 28.215, 23.02], [-20.312, 24.027, 23.02], [-23.303, 27.018, 23.02], [-11.936, 17.446, 24.53], [-7.748, 18.642, 24.53], [-14.927, 20.437, 24.53], [-10.739, 21.634, 24.53], [-17.919, 23.428, 24.53], [-13.731, 24.625, 24.53], [-20.91, 26.42, 24.53], [-22.107, 22.232, 24.53], [-25.098, 25.223, 24.53], [-8.346, 21.035, 26.802], [-9.543, 16.847, 26.802], [-16.722, 18.642, 26.802], [-12.534, 19.839, 26.802], [-19.714, 21.634, 26.802], [-15.526, 22.83, 26.802], [-22.705, 24.625, 26.802], [-18.517, 25.822, 26.802], [-21.508, 28.813, 26.802], [-10.141, 19.24, 28.312], [-11.337, 15.052, 28.312], [-13.132, 22.232, 28.312], [-14.329, 18.044, 28.312], [-16.124, 25.223, 28.312], [-17.32, 21.035, 28.312], [-19.115, 28.215, 28.312], [-20.312, 24.027, 28.312], [-23.303, 27.018, 28.312]]}, "structure_relaxed_by_DFT": {"cell_angstrom": [[5.385, 5.385, 0.0], [-16.154, 10.769, 0.0], [0.0, 0.0, 33.812]], "elements": ["O", "O", "O", "O", "O", "O", "O", "O", "O", "O", "Sr", "Sr", "Sr", "Sr", "Sr", "Mo", "Mo", "Mo", "Mo", "Mo", "O", "O", "O", "O", "O", "O", "O", "O", "O", "O", "O", "O", "O", "O", "O", "O", "O", "O", "O", "O", "Sr", "Sr", "Sr", "Sr", "Sr", "Mo", "Mo", "Mo", "Mo", "Mo", "O", "O", "O", "O", "O", "O", "O", "O", "O", "O", "O", "O", "O", "O", "O", "O", "O", "O", "O", "O", "Sr", "Sr", "Sr", "Sr", "Sr", "Mo", "Mo", "Mo", "Mo", "Mo", "O", "O", "O", "O", "O", "O", "O", "O", "O", "O", "O", "O", "O", "O", "O", "O", "O", "O", "O", "O", "Sr", "Sr", "Sr", "Sr", "Sr", "Mo", "Mo", "Mo", "Mo", "Mo", "O", "O", "O", "O", "O", "O", "O", "O", "O", "O", "Sb", "Sb", "Sb", "Sb", "Sb", "Sb", "Sb", "Sb", "Sb", "Sb", "Sb", "Sb", "Sb", "Sb", "Sb", "Sb", "Sb", "Sb", "Sb", "Sb", "Sb", "Sb", "Sb", "Sb", "Sb", "Sb", "Sb", "Sb", "Sb", "Sb", "Sb", "Sb", "Sb", "Sb", "Sb", "Sb", "Sb", "Sb", "Sb", "Sb", "Sb", "Sb", "Sb", "Sb", "Sb", "Sb", "Sb", "Sb", "Sb", "Sb", "Sb", "Sb", "Sb", "Sb"], "positions_angstrom": [[-9.945, 14.645, 5.501], [-4.56, 9.26, 5.501], [-9.945, 9.26, 5.501], [0.824, 3.875, 5.501], [-4.56, 3.875, 5.501], [-6.207, 12.282, 5.5], [-0.823, 6.898, 5.5], [-6.207, 6.898, 5.5], [-11.592, 12.282, 5.5], [-0.823, 1.513, 5.5], [-13.46, 10.77, 6.461], [-8.075, 5.385, 6.461], [-8.075, 10.77, 6.461], [2.694, 5.385, 6.461], [-2.69, 5.385, 6.461], [-10.768, 13.463, 6.497], [-5.383, 8.078, 6.497], [-10.768, 8.078, 6.497], [0.002, 2.693, 6.497], [0.002, 8.078, 6.497], [-12.062, 8.924, 7.417], [-1.293, 8.924, 7.417], [-6.678, 8.924, 7.417], [-12.062, 14.309, 7.417], [-1.293, 3.539, 7.417], [-9.472, 12.615, 7.415], [-4.088, 7.231, 7.415], [-9.472, 7.231, 7.415], [1.297, 1.846, 7.415], [1.297, 7.231, 7.415], [-6.651, 11.555, 8.418], [-1.266, 6.171, 8.418], [-6.651, 6.171, 8.418], [-12.035, 11.555, 8.418], [4.119, 6.171, 8.418], [-14.885, 9.984, 8.419], [-4.116, 9.984, 8.419], [-9.5, 9.984, 8.419], [1.269, 4.599, 8.419], [-4.116, 4.599, 8.419], [-8.076, 13.461, 9.389], [-2.692, 8.077, 9.389], [-8.076, 8.077, 9.389], [-13.461, 13.461, 9.389], [-2.692, 2.692, 9.389], [-10.768, 10.769, 9.388], [-5.384, 5.384, 9.388], [-5.384, 10.769, 9.388], [-16.153, 10.769, 9.388], [0.001, 5.384, 9.388], [-11.525, 9.497, 10.367], [-6.14, 4.112, 10.367], [-6.14, 9.497, 10.367], [-11.525, 14.882, 10.367], [-0.756, 4.112, 10.367], [-10.014, 12.041, 10.367], [-4.629, 6.657, 10.367], [-4.629, 12.041, 10.367], [0.756, 1.272, 10.367], [0.756, 6.657, 10.367], [-7.317, 12.02, 11.406], [-1.929, 6.639, 11.407], [-7.32, 6.633, 11.416], [-12.7, 12.023, 11.411], [3.448, 6.631, 11.412], [-14.216, 9.522, 11.416], [-3.452, 9.518, 11.414], [-8.836, 9.519, 11.405], [1.93, 4.132, 11.408], [-3.447, 4.138, 11.411], [-10.759, 13.466, 12.376], [-5.389, 8.074, 12.377], [-10.769, 8.077, 12.373], [-0.01, 2.687, 12.375], [0.012, 8.083, 12.374], [-8.076, 10.769, 12.403], [-2.686, 5.389, 12.407], [-8.078, 5.382, 12.414], [-13.456, 10.774, 12.412], [2.689, 5.38, 12.409], [-9.339, 11.573, 13.366], [-3.953, 6.188, 13.371], [-3.959, 11.571, 13.374], [-14.725, 11.572, 13.375], [1.428, 6.187, 13.369], [-12.19, 9.971, 13.372], [-6.809, 4.583, 13.376], [-6.808, 9.97, 13.364], [3.958, 4.583, 13.372], [-1.422, 4.587, 13.366], [-9.361, 14.313, 14.367], [-3.984, 8.934, 14.336], [-9.368, 8.936, 14.33], [1.396, 3.554, 14.318], [-3.978, 3.545, 14.362], [-6.777, 12.613, 14.343], [-1.386, 7.224, 14.324], [-6.789, 7.225, 14.364], [-12.163, 12.606, 14.33], [-1.402, 1.843, 14.368], [-10.742, 10.782, 15.339], [-5.368, 5.39, 15.349], [-5.404, 10.764, 15.34], [-16.164, 10.765, 15.349], [0.004, 5.389, 15.337], [-8.052, 13.474, 15.271], [-2.676, 8.085, 15.231], [-8.097, 8.073, 15.261], [-13.47, 13.458, 15.223], [-2.69, 2.697, 15.287], [-8.855, 12.3, 16.296], [-3.48, 6.913, 16.259], [-8.938, 6.908, 16.267], [-14.292, 12.29, 16.242], [1.869, 6.912, 16.301], [-12.604, 9.268, 16.268], [-1.86, 9.255, 16.252], [-7.29, 9.248, 16.28], [3.492, 3.852, 16.259], [-1.868, 3.876, 16.288], [-11.957, 17.348, 19.018], [-7.812, 18.54, 19.109], [-15.036, 20.408, 19.022], [-10.796, 21.576, 19.035], [-17.937, 23.311, 19.06], [-13.85, 24.561, 19.104], [-20.986, 26.376, 19.029], [-22.147, 22.16, 19.022], [-25.236, 25.191, 19.054], [-8.385, 20.992, 20.554], [-9.61, 16.794, 20.638], [-16.781, 18.604, 20.552], [-12.599, 19.778, 20.478], [-19.767, 21.598, 20.604], [-15.578, 22.763, 20.649], [-22.781, 24.582, 20.496], [-18.56, 25.759, 20.503], [-21.553, 28.758, 20.616], [-10.138, 19.24, 22.944], [-11.335, 15.052, 22.944], [-13.13, 22.231, 22.944], [-14.326, 18.043, 22.944], [-16.121, 25.223, 22.944], [-17.318, 21.035, 22.944], [-19.113, 28.214, 22.944], [-20.309, 24.026, 22.944], [-23.301, 27.018, 22.944], [-11.933, 17.445, 24.454], [-7.745, 18.642, 24.454], [-14.925, 20.436, 24.454], [-10.737, 21.633, 24.454], [-17.916, 23.428, 24.454], [-13.728, 24.625, 24.454], [-20.908, 26.42, 24.454], [-22.104, 22.231, 24.454], [-25.096, 25.223, 24.454], [-8.343, 21.035, 26.725], [-9.54, 16.847, 26.725], [-16.72, 18.642, 26.725], [-12.532, 19.838, 26.725], [-19.711, 21.633, 26.725], [-15.523, 22.83, 26.725], [-22.702, 24.625, 26.725], [-18.514, 25.821, 26.725], [-21.506, 28.813, 26.725], [-10.138, 19.24, 28.235], [-11.335, 15.052, 28.235], [-13.13, 22.231, 28.235], [-14.326, 18.043, 28.235], [-16.121, 25.223, 28.235], [-17.318, 21.035, 28.235], [-19.113, 28.214, 28.235], [-20.309, 24.026, 28.235], [-23.301, 27.018, 28.235]]}, "run_times": ["search of a film's placings with PET-MAD (174 atoms): 132 s on 16 vCPUs (AMD EPYC).", "r²SCAN+rVV10 relaxation of a slab, 5 runs (54 to 174 atoms): 84 to 777 s each on 16 vCPUs (AMD EPYC).", "r²SCAN+rVV10 levels of a slab (174 atoms): 237 s on 16 vCPUs (AMD EPYC)."]}